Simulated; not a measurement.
{"molecule": "LaCl3(NCMe)", "what": "How (acetonitrile)trichlorolanthanum ionises, takes up an electron and breaks into ions, in the gas", "formula": "C2H3Cl3LaN", "ligands": {"NCMe": "acetonitrile"}, "about": "Each species is calculated as one molecule in vacuum, in its lowest form found. Molecules are chosen to fill series, and some have never been made.", "series": ["The ions of MCl3(NCMe), in the gas", "The ions of LaCl3L (L neutral), in the gas", "Ions by the loss of Cl from MCl3(NCMe), in the gas", "Ions by the loss of Cl from LaCl3L (L neutral), in the gas", "Ions by the loss of NCMe from MCl3(NCMe), in the gas", "Ions by the loss of L from LaCl3L (L neutral), in the gas"], "method": {"program": "PySCF 2.15.1, with density fitting. Our own code converges most of its orbitals, by direct minimisation, moves the atoms, and does some of its sums in a faster order.", "structures": "Relaxed in ωB97X-D3(BJ) and def2-TZVP (def2-SVP on C and H past 12 atoms), with core potentials beyond Kr, and with diffuse s and p functions for an anion. Differences of its forces gave the harmonic vibrations. Hirshfeld's charges and spins rest on spherical, spin-restricted Hartree–Fock atoms in their ground configurations, with fractional fillings.", "search": "A neutral's shapes, conformers and spins were searched with the learned potential OrbMol-v2, and then with DFT. Each ion was relaxed in its likely spins, first in def2-SVP, from the neutral's structure, from forms that the potential proposed and, with up to 8 atoms, from stretched and bent ones. It's the lowest form that any start reached, even if its bonds changed. Other isomers weren't searched for, and may lie lower. Anions were also given a start with an acetonitrile bound side-on. LaCl2(NCMe)⁻ also started with the acetonitrile split into CH3 and CN. DFT then also relaxed LaCl2(NCMe)⁻ from the potential's forms with an acetonitrile split into CH3 and CN on the metal. Whatever its spin, such a further form is given only if, with the shared terms, it's over 0.05 eV below the first in ωB97M-V, and below it in another functional too.", "energies": "Differences of single points on those structures, with all electrons and scalar relativity (X2C), in x2c-TZVPPall with diffuse s, p and d functions (on H, x2c-TZVPall with a diffuse s). Each electronic state is the lowest found in ωB97X-D3(BJ), and the other methods start from it. Open shells are unrestricted, and so is a singlet where that was found to lower it. The main method is ωB97M-V, whose VV10 term is added after convergence, and B2GP-PLYP is a double hybrid. Each species has the spin that is lowest in ωB97M-V, unless all three other functionals put another lower. PBE0, and r²SCAN more so, tend to spread a hole or an extra electron too widely, which makes such ions too stable. An anion counts only if it holds its electron, in ωB97M-V and at its own structure, since the energy of one that doesn't depends on the basis.", "CCSD(T)": "On BHandHLYP's determinant of the same state, in x2c-QZVPPall with diffuse s to f functions (on H, x2c-TZVPPall with diffuse s and p). The empty orbitals are cut to the natural ones with fillings over about 10⁻⁴, and MP2 adds the rest. The valence is correlated, with the outer core of groups 1 to 12 and the filled d shell of groups 13 and 14. It isn't extrapolated to a complete basis.", "shared_terms": "Every method's value includes the same spin–orbit shift, from two-component X2C with Boettger's screening, in a split-valence basis, with 30% exact and 70% non-collinear Slater exchange, whose spin part is scaled where a transition metal's spin would otherwise change. In tests that scaling itself lowered a state by up to 0.14 eV (2% of an ionisation energy), and which states had it isn't recorded. The shift can also miss much of a degenerate level's lowering, which matters most in small radicals of heavy metals. Adiabatic values and thresholds are for 0 K, with the same unscaled zero-point energies. Vertical ones have none. An affinity is positive where the anion lies below the neutral.", "neutrals_whose_search_was_refined_in_PBE0-D3(BJ)_in_dft": ["LaCl3(NCMe)", "LaCl3", "MeCN"]}, "checks_against_measurements": ["On 24 measured vertical ionisation energies of transition metals' compounds (d⁰ and d¹⁰ halides and oxides, metallocenes and two carbonyls), ωB97M-V is off by a mean of 0.22 eV (2.3%), which passes the limit of 5% that was set beforehand, as do its trends. It had no case like this one, so this counts as unchecked.", "On 23 measured adiabatic ionisation energies of transition metals' compounds (small oxides, carbonyls, Cp compounds and three monofluorides), ωB97M-V is off by a mean of 0.22 eV (2.9%), which passes the limit of 5% that was set beforehand, as do its trends. It had no case like this one, so this counts as unchecked.", "On 36 measured adiabatic electron affinities of transition metals' compounds (mostly oxides and carbonyls, with only two halides), ωB97M-V is off by a mean of 0.20 eV (9.8%), which passes the limit of 12% that was set beforehand, as do its trends. It had no case like this one, so this counts as unchecked.", "On 14 measured vertical detachment energies (two thirds of them of metal halides' closed-shell anions), ωB97M-V is off by a mean of 0.13 eV (2.7%), but that is too few to judge. It gave no value for 1 more. Its mean signed error is -2.0%, and its largest is 0.22 eV. Its differences between related molecules are 17% off, and 5 of the 5 that are clearly not zero have the right sign. The other methods' mean errors are PBE0-D3(BJ) 11.1% on 14, r²SCAN-D4 15.0% on 14, B2GP-PLYP-D3(BJ) 5.4% on 14, CCSD(T) 1.2% on 14.", "On 16 measured thresholds of dissociative ionisation (of halomethanes, three hydrides and three carbonyls), ωB97M-V is off by a mean of 0.25 eV (2.1%), which passes the limit of 3% that was set beforehand, as do its trends. It had no case like this one, so this counts as unchecked.", "Vertical affinities and the other thresholds have no check of their own."], "check_of_the_search": "120 of these molecules, of up to 25 atoms, were drawn at random and calculated again from other starts, with twice the search. Of 63 main-group ones, 59 kept their ionisation energies and adiabatic affinity within 0.05 eV (about 0.5% of an ionisation energy), and in 1 a value changed by over 0.2 eV or only one search found the ion. Of 57 with a transition metal, 54 kept their ionisation energies and adiabatic affinity within 0.05 eV (about 0.5% of an ionisation energy), and in none a value changed by over 0.2 eV or only one search found the ion.", "check_in_a_second_code": "Psi4 1.11 repeated ωB97M-V's single points for 56 small molecules drawn at random, from its own first guess and with no search for the electronic state. Of 99 adiabatic ionisation energies and affinities, 88 agree within 0.02 eV (about 0.2% of an ionisation energy, or 1% of an affinity), and 9 differ by over 0.1 eV. In 8 of those Psi4's total energies are the higher, as they would be if it stopped in a higher state. The median difference is 0.3 meV. ", "ionisation": {"vertical_ionisation_energy": {"eV": {"ωB97M-V": 10.51, "PBE0-D3(BJ)": 9.88, "r²SCAN-D4": 9.56, "B2GP-PLYP-D3(BJ)": 10.26, "CCSD(T)": 10.57}, "agreement": "They agree on its sign, and span 1.01 eV (10% of ωB97M-V's).", "of_which_eV": {"spin–orbit": -0.02}}, "adiabatic_ionisation_energy": {"eV": {"ωB97M-V": 9.37, "PBE0-D3(BJ)": 9.17, "r²SCAN-D4": 9.13, "B2GP-PLYP-D3(BJ)": 9.37, "CCSD(T)": 9.48}, "agreement": "They agree on its sign, and span 0.35 eV (4% of ωB97M-V's).", "of_which_eV": {"zero-point": 0.0, "spin–orbit": 0.01}}, "the_ion's_relaxation_from_the_neutral's_structure_in_ωB97M-V_eV": -1.17, "the_orbital_that_is_emptied_in_ωB97M-V": {"percent_on": {"Cl 3p": 96}, "rms_radius_Å": 2.7, "without_that_electron_it_is_a": "doublet"}}, "attachment": {"vertical_electron_affinity": {"eV": {"ωB97M-V": 0.26, "PBE0-D3(BJ)": 0.43, "r²SCAN-D4": 0.46, "B2GP-PLYP-D3(BJ)": 0.33, "CCSD(T)": 0.37}, "agreement": "They agree on its sign, and span 0.20 eV (77% of ωB97M-V's).", "of_which_eV": {"spin–orbit": 0.0}}, "adiabatic_electron_affinity": {"the_ion_is": "rearranged", "eV": {"ωB97M-V": 1.45, "PBE0-D3(BJ)": 1.55, "r²SCAN-D4": 1.61, "B2GP-PLYP-D3(BJ)": 1.42, "CCSD(T)": 1.45}, "agreement": "They agree on its sign, and span 0.19 eV (13% of ωB97M-V's).", "of_which_eV": {"zero-point": 0.05, "spin–orbit": 0.01}}, "anion's_vertical_detachment_energy": {"the_ion_is": "rearranged", "eV": {"ωB97M-V": 3.42, "PBE0-D3(BJ)": 3.49, "r²SCAN-D4": 3.4, "B2GP-PLYP-D3(BJ)": 3.3, "CCSD(T)": 3.27}, "agreement": "They agree on its sign, and span 0.22 eV (6% of ωB97M-V's).", "of_which_eV": {"spin–orbit": 0.0}}, "the_ion's_relaxation_from_the_neutral's_structure_in_ωB97M-V_eV": -1.14, "the_extra_electron's_orbital_in_the_relaxed_anion_in_ωB97M-V": {"percent_on": {"N 2p": 38, "C 2p": 27, "La 5d": 9, "C 2s": 8, "beyond the free atoms' filled and partly filled shells": 9}, "rms_radius_Å": 1.8, "without_that_electron_it_is_a": "singlet"}, "notes": ["LaCl3(NCMe)⁻ has 1 new La–C contact at a bonding distance (2.66 Å).", "A spectrum is unlikely to show the adiabatic value, since that form is so unlike the neutral, and a barrier may lie between them.", "In the search's def2-SVP, the lowest form with the neutral's bonds is a doublet 0.3 eV higher, which may not be a minimum."]}, "breaking": {"a_threshold_is": "The least energy that an electron has to bring, for two parts at rest in their lowest forms. An ion can appear later than that, since no barrier or rate of breaking is calculated, and attachment happens only at the molecule's resonances, which aren't calculated either. A negative threshold means that the step gives out energy. To break a bond into neutrals or an ion pair, an electron usually has to excite the molecule first, which can take several eV more than the energy given. Only the breaks that are listed were calculated, and another, such as one within a ligand or the loss of H2 or HX, may need less.", "breaks": [{"parts": [{"species": "LaCl2(NCMe)", "name": "(acetonitrile)dichlorolanthanum", "spins": {"LaCl2(NCMe)": "doublet", "LaCl2(NCMe)⁺": "singlet", "LaCl2(NCMe)⁻": "singlet"}, "in_ωB97M-V_eV": {"adiabatic ionisation energy": 5.31, "adiabatic electron affinity, to LaCl2(NCMe)⁻ (rearranged)": 3.28}, "notes": ["LaCl2(NCMe) has 1 further La–C contact at a bonding distance (2.61 Å).", "LaCl2(NCMe)⁻ has 1 stretched or broken C–C bond (4.97 Å) and 1 new La–C contact at a bonding distance (2.52 Å).", "In the search's def2-SVP, the lowest form with the neutral's bonds is a singlet 1.2 eV higher, which may not be a minimum."]}, {"species": "Cl", "name": "chlorine atom", "spins": {"Cl": "doublet", "Cl⁺": "triplet", "Cl⁻": "singlet"}, "in_ωB97M-V_eV": {"adiabatic ionisation energy": 12.99, "adiabatic electron affinity": 3.59}}], "thresholds": [{"bond dissociation energy at 0 K": "LaCl3(NCMe) → LaCl2(NCMe) + Cl", "eV": {"ωB97M-V": 5.13, "PBE0-D3(BJ)": 4.91, "r²SCAN-D4": 4.9, "B2GP-PLYP-D3(BJ)": 5.17, "CCSD(T)": 5.11}, "agreement": "They agree on its sign, and span 0.27 eV (5% of ωB97M-V's).", "of_which_eV": {"zero-point": -0.05, "spin–orbit": -0.04}}, {"dissociative ionisation": "e⁻ + LaCl3(NCMe) → LaCl2(NCMe)⁺ + Cl + 2 e⁻", "eV": {"ωB97M-V": 10.43, "PBE0-D3(BJ)": 10.35, "r²SCAN-D4": 10.37, "B2GP-PLYP-D3(BJ)": 10.47, "CCSD(T)": 10.43}, "agreement": "They agree on its sign, and span 0.12 eV (1% of ωB97M-V's).", "of_which_eV": {"zero-point": -0.02, "spin–orbit": -0.04}, "dissociation_energy_of_LaCl3(NCMe)⁺_into_these_in_ωB97M-V_eV": 1.07}, {"dissociative ionisation": "e⁻ + LaCl3(NCMe) → LaCl2(NCMe) + Cl⁺ + 2 e⁻", "eV": {"ωB97M-V": 18.11, "PBE0-D3(BJ)": 17.88, "r²SCAN-D4": 17.93, "B2GP-PLYP-D3(BJ)": 18.06, "CCSD(T)": 18.02}, "agreement": "They agree on its sign, and span 0.23 eV (1% of ωB97M-V's).", "of_which_eV": {"zero-point": -0.05, "spin–orbit": -0.02}, "dissociation_energy_of_LaCl3(NCMe)⁺_into_these_in_ωB97M-V_eV": 8.75}, {"dissociative attachment": "e⁻ + LaCl3(NCMe) → LaCl2(NCMe)⁻ (rearranged) + Cl", "eV": {"ωB97M-V": 1.85, "PBE0-D3(BJ)": 2.05, "r²SCAN-D4": 2.03, "B2GP-PLYP-D3(BJ)": 1.94, "CCSD(T)": 1.82}, "agreement": "They agree on its sign, and span 0.23 eV (12% of ωB97M-V's).", "of_which_eV": {"zero-point": -0.24, "spin–orbit": -0.03}, "dissociation_energy_of_LaCl3(NCMe)⁻_into_these_in_ωB97M-V_eV": 3.3}, {"dissociative attachment": "e⁻ + LaCl3(NCMe) → LaCl2(NCMe) + Cl⁻", "eV": {"ωB97M-V": 1.54, "PBE0-D3(BJ)": 1.39, "r²SCAN-D4": 1.33, "B2GP-PLYP-D3(BJ)": 1.66, "CCSD(T)": 1.59}, "agreement": "They agree on its sign, and span 0.33 eV (21% of ωB97M-V's).", "of_which_eV": {"zero-point": -0.05, "spin–orbit": 0.0}, "dissociation_energy_of_LaCl3(NCMe)⁻_into_these_in_ωB97M-V_eV": 2.99}, {"ion pair": "e⁻ + LaCl3(NCMe) → LaCl2(NCMe)⁺ + Cl⁻ + e⁻", "eV": {"ωB97M-V": 6.85, "PBE0-D3(BJ)": 6.84, "r²SCAN-D4": 6.8, "B2GP-PLYP-D3(BJ)": 6.96, "CCSD(T)": 6.91}, "agreement": "They agree on its sign, and span 0.16 eV (2% of ωB97M-V's).", "of_which_eV": {"zero-point": -0.02, "spin–orbit": 0.0}}]}, {"parts": [{"species": "LaCl3", "name": "lanthanum trichloride", "spins": {"LaCl3": "singlet", "LaCl3⁺": "doublet", "LaCl3⁻": "doublet"}, "in_ωB97M-V_eV": {"adiabatic ionisation energy": 10.12, "adiabatic electron affinity": 1.35}}, {"species": "MeCN", "name": "acetonitrile", "spins": {"MeCN": "singlet", "MeCN⁺": "doublet"}, "in_ωB97M-V_eV": {"adiabatic ionisation energy": 11.86}, "notes": ["No form of MeCN⁻ was found that holds its electron and lies less than 1 eV above MeCN, in ωB97X-D3(BJ) and without zero-point energy."]}], "thresholds": [{"bond dissociation energy at 0 K": "LaCl3(NCMe) → LaCl3 + MeCN", "eV": {"ωB97M-V": 1.15, "PBE0-D3(BJ)": 1.14, "r²SCAN-D4": 1.12, "B2GP-PLYP-D3(BJ)": 1.23, "CCSD(T)": 1.15}, "agreement": "They agree on its sign, and span 0.11 eV (10% of ωB97M-V's).", "of_which_eV": {"zero-point": -0.03, "spin–orbit": 0.0}}, {"dissociative ionisation": "e⁻ + LaCl3(NCMe) → LaCl3⁺ + MeCN + 2 e⁻", "eV": {"ωB97M-V": 11.27, "PBE0-D3(BJ)": 11.08, "r²SCAN-D4": 10.99, "B2GP-PLYP-D3(BJ)": 11.34, "CCSD(T)": 11.35}, "agreement": "They agree on its sign, and span 0.36 eV (3% of ωB97M-V's).", "of_which_eV": {"zero-point": -0.03, "spin–orbit": 0.0}, "dissociation_energy_of_LaCl3(NCMe)⁺_into_these_in_ωB97M-V_eV": 1.9}, {"dissociative ionisation": "e⁻ + LaCl3(NCMe) → LaCl3 + MeCN⁺ + 2 e⁻", "eV": {"ωB97M-V": 13.01, "PBE0-D3(BJ)": 12.92, "r²SCAN-D4": 12.8, "B2GP-PLYP-D3(BJ)": 13.3, "CCSD(T)": 13.29}, "agreement": "They agree on its sign, and span 0.50 eV (4% of ωB97M-V's).", "of_which_eV": {"zero-point": -0.17, "spin–orbit": 0.0}, "dissociation_energy_of_LaCl3(NCMe)⁺_into_these_in_ωB97M-V_eV": 3.65}, {"dissociative attachment": "e⁻ + LaCl3(NCMe) → LaCl3⁻ + MeCN", "eV": {"ωB97M-V": -0.21, "PBE0-D3(BJ)": -0.32, "r²SCAN-D4": -0.37, "B2GP-PLYP-D3(BJ)": -0.24, "CCSD(T)": -0.34}, "agreement": "They agree on its sign, and span 0.16 eV (76% of ωB97M-V's).", "of_which_eV": {"zero-point": -0.04, "spin–orbit": 0.02}, "dissociation_energy_of_LaCl3(NCMe)⁻_into_these_in_ωB97M-V_eV": 1.24}, {"ion pair": "e⁻ + LaCl3(NCMe) → LaCl3⁻ + MeCN⁺ + e⁻", "eV": {"ωB97M-V": 11.66, "PBE0-D3(BJ)": 11.46, "r²SCAN-D4": 11.31, "B2GP-PLYP-D3(BJ)": 11.83, "CCSD(T)": 11.8}, "agreement": "They agree on its sign, and span 0.52 eV (4% of ωB97M-V's).", "of_which_eV": {"zero-point": -0.18, "spin–orbit": 0.02}}]}], "notes": ["In ωB97M-V the lowest dissociative ionisation here is e⁻ + LaCl3(NCMe) → LaCl2(NCMe)⁺ + Cl + 2 e⁻, at 10.43 eV. It's the lowest in the other methods too.", "In ωB97M-V the lowest dissociative attachment here is e⁻ + LaCl3(NCMe) → LaCl3⁻ + MeCN, at -0.21 eV. It's the lowest in the other methods too."]}, "structures": [{"species": "LaCl3(NCMe)", "spin": "singlet", "in_ωB97X-D3(BJ)": {"parts": [{"part": "La", "count": 1, "Hirshfeld_charge_e": 0.79}, {"part": "Cl", "count": 3, "distances_Å": {"La–Cl": 2.614}, "Hirshfeld_charge_e": -0.35}, {"part": "NCMe", "count": 1, "distances_Å": {"La–N": 2.618}, "Hirshfeld_charge_e": 0.27}], "angles_degrees": {"Cl–La–Cl": [117, 118], "Cl–La–N": [98, 100, 101]}, "zero_point_energy_eV": 1.353, "atoms_Å": "La 0.000 0.000 0.000; Cl -1.710 -1.697 1.015; Cl -0.985 2.184 -1.050; Cl 2.334 0.163 1.172; C 1.657 -2.503 -4.265; C 1.154 -1.809 -3.090; N 0.760 -1.263 -2.164; H 1.539 -1.863 -5.140; H 2.713 -2.734 -4.120; H 1.095 -3.427 -4.407"}}, {"species": "LaCl3(NCMe)⁺", "spin": "doublet", "⟨S²⟩_in_ωB97M-V": 0.76, "starts_relaxed": {"by the learned potential": 24, "by DFT": 2}, "in_ωB97X-D3(BJ)": {"parts": [{"part": "La", "count": 1, "Hirshfeld_charge_e": 1.02, "Hirshfeld_spin": 0.01}, {"part": "Cl", "count": 2, "distances_Å": {"La–Cl": 2.703}, "Hirshfeld_charge_e": -0.04, "Hirshfeld_spin": 0.5}, {"part": "Cl", "count": 1, "distances_Å": {"La–Cl": 2.532}, "Hirshfeld_charge_e": -0.25, "Hirshfeld_spin": 0.0}, {"part": "NCMe", "count": 1, "distances_Å": {"La–N": 2.578}, "Hirshfeld_charge_e": 0.31, "Hirshfeld_spin": 0.0}], "angles_degrees": {"Cl–La–Cl": [58, 118, 119], "Cl–La–N": [112, 120]}, "zero_point_energy_eV": 1.357, "atoms_Å": "La 0.000 0.000 0.000; Cl -2.448 -0.364 1.086; Cl -1.894 1.922 -0.040; Cl 1.991 0.300 1.534; C 1.402 -2.502 -4.308; C 0.968 -1.792 -3.118; N 0.626 -1.233 -2.176; H 0.989 -2.009 -5.190; H 2.493 -2.490 -4.354; H 1.045 -3.533 -4.260"}}, {"species": "LaCl3(NCMe)⁻", "spin": "doublet", "⟨S²⟩_in_ωB97M-V": 0.75, "starts_relaxed": {"by the learned potential": 24, "by DFT": 3}, "in_ωB97X-D3(BJ)": {"parts": [{"part": "La", "count": 1, "Hirshfeld_charge_e": 0.63, "Hirshfeld_spin": 0.15}, {"part": "Cl", "count": 3, "distances_Å": {"La–Cl": 2.691}, "Hirshfeld_charge_e": -0.42, "Hirshfeld_spin": 0.01}, {"part": "NCMe", "count": 1, "distances_Å": {"La–N": 2.495}, "Hirshfeld_charge_e": -0.38, "Hirshfeld_spin": 0.82}], "angles_degrees": {"Cl–La–Cl": [108, 110, 113], "Cl–La–N": [100, 111, 115]}, "zero_point_energy_eV": 1.307, "atoms_Å": "La 0.000 0.000 0.000; Cl -1.647 -1.553 1.455; Cl -1.226 2.307 -0.605; Cl 2.242 0.364 1.431; C 2.081 -0.449 -3.479; C 1.132 -0.612 -2.323; N 0.277 -1.428 -2.027; H 1.881 0.500 -3.981; H 3.106 -0.413 -3.105; H 1.978 -1.273 -4.195"}}], "run_times": ["ωB97X-D3(BJ) relaxations of a neutral species, with its vibrations, and its single points in four functionals and with spin–orbit coupling, and its ions at that structure, its Hartree–Fock orbitals and its dipole in small fields, in PySCF, 2 runs (9 to 10 atoms): 761 to 1,435 s each on 8 vCPUs (AMD EPYC).", "CCSD(T) in a quadruple-zeta basis, in PySCF, 6 runs (10 atoms): 691 to 8,896 s each on 32 vCPUs (AMD EPYC, Intel Xeon).", "search over the ions' shapes, conformers and spins, with the learned potential OrbMol-v2, 4 runs (4 to 10 atoms): 17 to 44 s each on 4 vCPUs (AMD EPYC, Intel Xeon).", "ωB97X-D3(BJ) relaxations of a cation, with its vibrations, and its single points in four functionals and with spin–orbit coupling, in PySCF, 2 runs (9 to 10 atoms): 593 to 1,300 s each on 8 vCPUs (AMD EPYC).", "ωB97X-D3(BJ) relaxations of an anion, with its vibrations, and its single points in four functionals and with spin–orbit coupling, in PySCF, 2 runs (9 to 10 atoms): 712 to 2,173 s each on 8 vCPUs (AMD EPYC).", "search over shapes, conformers and spins, with the learned potential OrbMol-v2 (9 atoms): 41 s on 4 vCPUs (AMD EPYC).", "CCSD(T) in a quadruple-zeta basis, in PySCF, 6 runs (9 atoms): 490 to 3,691 s each on 16 vCPUs (AMD EPYC, Intel Xeon).", "ωB97X-D3(BJ) relaxations of an anion, with a single point in ωB97M-V, in PySCF (9 atoms): 141 s on 4 vCPUs (AMD EPYC).", "ωB97X-D3(BJ) relaxations of a neutral species, with its vibrations, and its single points in four functionals and with spin–orbit coupling, and its ions at that structure, its Hartree–Fock orbitals and its dipole in small fields, in PySCF, 3 runs (1 to 6 atoms): 20 to 507 s each on 4 vCPUs (AMD EPYC, Intel Xeon).", "CCSD(T) in a quadruple-zeta basis, in PySCF, 5 runs (1 to 6 atoms): 6 to 49 s each on 4 vCPUs (AMD EPYC, Intel Xeon).", "ωB97X-D3(BJ) relaxations of a cation, with its vibrations, and its single points in four functionals and with spin–orbit coupling, in PySCF, 3 runs (1 to 6 atoms): 14 to 584 s each on 4 vCPUs (AMD EPYC).", "ωB97X-D3(BJ) relaxations of an anion, with its vibrations, and its single points in four functionals and with spin–orbit coupling, in PySCF, 2 runs (1 to 4 atoms): 13 to 550 s each on 4 vCPUs (AMD EPYC).", "CCSD(T) in a quadruple-zeta basis, in PySCF, 6 runs (4 atoms): 153 to 1,689 s each on 8 vCPUs (AMD EPYC, Intel Xeon).", "ωB97X-D3(BJ) relaxations of an anion, in PySCF (6 atoms): 135 s on 4 vCPUs (AMD EPYC)."]}